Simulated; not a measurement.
{"formula": "Zr3O2", "space_group": "R-3c", "property": "Bader charges", "method": {"name": "r²SCAN, with Bader's analysis of the density", "program": "our DFT code", "known_error": "In our tests on over 100 crystals, our DFT code's and VASP's mean charges of an element differed by 0.01 e in the median, and by about 0.3 e at most, in perchlorates, where our DFT code's match a calculation with all the electrons."}, "notes": ["A Bader charge is not an oxidation state: in a salt it's usually smaller, and in an alloy it also counts how the atoms share the space.", "Our own script averages the atoms' charges, and gives any maximum of the density on a bond between two like atoms of a non-metal or metalloid to those atoms.", "Electrons between the atoms, as in an electride, count as an atom's unless the density has a maximum there."], "values": {"mean_charges_e": {"Zr": 0.98, "O": -1.48}, "mean_basin_volumes_Å3": {"Zr": 17.1, "O": 10.3}}, "structure": {"cell": {"a": 5.603, "c": 15.866}, "sites": [["Zr", "18e", 0.3312, 0, 0.25], ["O", "12c", 0, 0, 0.1627]], "relaxed_in": "r²SCAN", "starting_structure": "a calculated one from the Alexandria database"}, "ground_state": {"method": "r²SCAN", "program": "our DFT code", "energy_above_hull_meV_per_atom": 64, "magnetic_order": "none"}, "run_times": {"this_property": ["Our DFT code, r²SCAN single point with Bader charges (10 atoms, 9×9×9 k-mesh): 23 s on 4 vCPUs (AMD EPYC)."]}}